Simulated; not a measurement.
{"formula": "C12H17KO", "space_group": "P2_1", "property": "effective masses", "method": {"name": "r²SCAN+rVV10 without spin–orbit coupling or phonons, as the bare bands' conductivity masses, averaged over each edge's carriers at 300 K", "program": "The DFT code and BoltzTraP2 26.3.1"}, "notes": ["A carrier's mass is the harmonic mean over directions.", "The distance to the next band is the least at one k-point, among the states within 0.1 eV of the edge.", "A density-of-states mass gives the effective density of states at 300 K, and can lie under the conductivity mass where a band isn't parabolic.", "Values are capped at 50 mₑ. A heavier mass is only rough, and the interpolation's noise can make it far too light.", "Coordinates of k are in the reciprocal axes of the conventional cell.", "The remaining notes are on the crystal's structure and ground state.", "The gap in r²SCAN+rVV10 is typically 20 to 30% too narrow, by our tests."], "caution": "Some of these results are doubtful; see the notes after them.", "values": {"electron_mass_mₑ": 3.5, "electron_masses_by_direction_mₑ": {"along b": 1.8, "at 17° from the normal to the ab plane": 4.5, "at 17° from a": 16}, "electron_density_of_states_mass_mₑ": 4.6, "effective_density_of_conduction_states_at_300_K_per_cm3": 2.5e+20, "conduction_bottom_at": "near k = (0.23, 0, 0.38)", "distance_to_the_next_conduction_band_eV": 0.39, "hole_mass_mₑ": 8.1, "hole_masses_by_direction_mₑ": {"along b": 3.2, "normal to the bc plane": 22, "along c": "over 50"}, "hole_density_of_states_mass_mₑ": 6.6, "effective_density_of_valence_states_at_300_K_per_cm3": 4.2e+20, "valence_top_at": "zone-boundary point k = (0.5, 0, −0.5)", "distance_to_the_next_valence_band_eV": 0.24}, "structure": {"cell": {"a": 9.259, "b": 6.406, "c": 9.865, "beta": 99.4}, "sites": [["K", "2a", 0.1676, 0.0271, 0.4856], ["H", "2a", 0.0272, 0.216, 0.7591], ["H", "2a", 0.0466, 0.0365, 0.8983], ["H", "2a", 0.037, 0.3549, 0.3215], ["H", "2a", 0.1066, 0.7046, 0.1316], ["H", "2a", 0.1182, 0.2217, 0.1096], ["H", "2a", 0.1551, 0.56, 0.7846], ["H", "2a", 0.2592, 0.1765, 0.2514], ["H", "2a", 0.2739, 0.3845, 0.1392], ["H", "2a", 0.2944, 0.8919, 0.8601], ["H", "2a", 0.3104, 0.6996, 0.9902], ["H", "2a", 0.298, 0.2378, 0.7521], ["H", "2a", 0.3127, 0.3072, 0.927], ["H", "2a", 0.357, 0.6836, 0.2618], ["H", "2a", 0.4565, 0.7431, 0.9001], ["H", "2a", 0.4585, 0.3625, 0.8365], ["H", "2a", 0.4838, 0.8111, 0.6896], ["H", "2a", 0.525, 0.8527, 0.4505], ["C", "2a", 0.032, 0.6108, 0.1822], ["C", "2a", 0.1171, 0.4455, 0.2754], ["C", "2a", 0.1961, 0.2977, 0.1897], ["C", "2a", 0.1968, 0.5128, 0.5315], ["C", "2a", 0.2204, 0.5441, 0.3929], ["C", "2a", 0.2734, 0.5709, 0.785], ["C", "2a", 0.2946, 0.6152, 0.6392], ["C", "2a", 0.3371, 0.7363, 0.8889], ["C", "2a", 0.3387, 0.664, 0.3673], ["C", "2a", 0.3393, 0.3564, 0.8279], ["C", "2a", 0.4099, 0.7348, 0.6079], ["C", "2a", 0.4343, 0.7593, 0.4727], ["O", "2a", 0.0925, 0.394, 0.5602]], "relaxed_in": "r²SCAN+rVV10", "starting_structure": "a measured one from the Crystallography Open Database"}, "ground_state": {"method": "r²SCAN+rVV10", "program": "dft", "energy_above_hull_meV_per_atom": 79, "magnetic_order": "none"}, "notes_on_the_results": {"notes": ["The conduction band comes within 0.02 eV of its bottom at the zone-boundary point k = (0, 0, 0.5) too.", "Holes, whose edge lies at the zone-boundary point k = (0.5, 0, −0.5): 3.18 mₑ along b, 21.9 normal to the bc plane and 110 along c, with a harmonic mean of 8.13. Their density-of-states mass, with all bands and valleys, is 6.56 mₑ. At the edge's own wavevector, the next band lies 0.49 eV lower. Among the states within 0.1 eV of the edge, that vertical distance falls to about 0.24 eV.", "The remaining notes are on the crystal's structure and ground state.", "Its volume ends 7% smaller than in the measured structure from which it began. The calculation leaves out thermal and zero-point expansion."], "on_the_method": {"known_error": "We have no test on bands as narrow as its electrons' and holes', whose masses depend strongly on the functional, and whose real carriers often hop as small polarons."}}, "run_times": {"this_property": ["r²SCAN+rVV10 single point with band energies, 6 runs (62 atoms, 18 k-points): from 11 s (bands at 1 k-point) to 1.8 min (bands at 216 k-points) on 16 vCPUs (AMD EPYC), summing to 6.8 min.", "BoltzTraP2, band interpolation and Boltzmann transport (62 atoms, 4 bands, 355 irreducible k-points): 4 s on 4 vCPUs (AMD EPYC).", "Together these used 1.8 vCPU-hours."]}}